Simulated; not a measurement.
{"material": "Ag₃In", "family": "compounds of solder joints and wire bonds", "design": {"compound": "Ag3In", "pad": "Ag", "solder": "In"}, "formula": "Ag3In", "started_from": "a measured structure of the plain compound (Campbell et al., Canadian Journal of Chemistry, 1970; Crystallography Open Database 1510013)", "space_group_of_that_start": "Pm-3m", "method": "r²SCAN, at 0 K, with the cell and atoms relaxed and without spin–orbit coupling", "check_against_measurements": {"summary": "For plain compounds the change of volume passed its check against diffraction, where differences between two missed by 1.6 percentage points (root mean square, 106 crystals), or 2.1 for those of Fe and Co (19). Differences in the heat missed calorimetry's by 11 kJ for each mole of atoms on 44 crystals, and by 9 on 8 of Fe and Co. Young's modulus was compared with measurements on 15, one of them calculated in another structure, while Fe₃Al, tried later, gave no value. The energy above rivals is unchecked.", "properties": {"change of volume": {"bar": "met", "least_change_taken_as_resolved": "2.2 percentage points"}, "heat of reaction": {"bar": "missed, with an error in a change of 11 kJ for each mole of atoms, against a bar of 8 and 27 for predicting no change", "least_change_taken_as_resolved": "11.1 kJ/mol of atoms"}, "Young's modulus": {"bar": "missed, with an error in a ratio of a factor of 1.33, against a bar of 1.22 and 1.58 for predicting no change", "least_change_taken_as_resolved": "34%"}}}, "warnings": "The compound is in the lowest of the ordered structures that were tried, which isn't always the one that is known, and it may form only when hot or under pressure. Most measured compounds of Cu, Ni, Fe and Co give out more heat than is calculated, so a positive heat needn't mean that one doesn't form. The rivals are the elements and a list of binary compounds, calculated in the same way, with no solid solutions or ternary compounds. Phonons aren't tested.", "volume_change_on_forming_from_the_solid_elements_percent": -6.12, "heat_of_formation_kJ_per_mole_of_atoms": -3.97, "energy_above_its_rivals_kJ_per_mole_of_atoms": 0.43, "rivals_lowest_mixture_by_shares_of_the_atoms": {"Ag": 0.188, "Ag9In4": 0.812}, "largest_move_of_an_atom_on_relaxing_angstrom": 0.0, "largest_strain_of_the_cells_shape_percent": 0.0, "passes_the_test_of_stability": true, "test_of_stability": "On relaxing, no atom moves by over 0.6 Å and the cell's shape strains by at most 12%. The crystal also lies at most 5 kJ for each mole of atoms above its rivals, or, if the compound without additives already lies above its own rivals, at most 5 kJ more than that.", "volume_cubic_angstrom_per_atom": 18.339, "density_g_per_cm3": 9.924, "structure_before_relaxing": {"cell_angstrom": [[4.144, 0.0, 0.0], [0.0, 4.144, 0.0], [0.0, 0.0, 4.144]], "symbols": ["Ag", "Ag", "Ag", "In"], "fractional_positions": [[0.0, 0.5, 0.5], [0.5, 0.0, 0.5], [0.5, 0.5, 0.0], [0.0, 0.0, 0.0]]}, "structure_after_relaxing": {"cell_angstrom": [[4.1861, 0.0, 0.0], [0.0, 4.1861, 0.0], [0.0, 0.0, 4.1861]], "symbols": ["Ag", "Ag", "Ag", "In"], "fractional_positions": [[0.0, 0.5, 0.5], [0.5, -0.0, 0.5], [0.5, 0.5, -0.0], [0.0, -0.0, -0.0]]}, "hill_moduli_GPa": {"young": 61.1, "bulk": 91.4, "shear": 22.0}, "elastic_constants_in_the_relaxed_structures_axes_GPa": [[102.3, 85.9, 85.9, 0.0, 0.0, 0.0], [85.9, 102.3, 85.9, 0.0, 0.0, 0.0], [85.9, 85.9, 102.3, 0.0, -0.0, -0.0], [0.0, 0.0, 0.0, 41.5, 0.0, 0.0], [0.0, 0.0, -0.0, 0.0, 41.5, 0.0], [0.0, 0.0, -0.0, 0.0, 0.0, 41.5]], "elasticity": "Voigt order xx, yy, zz, yz, xz, xy, with engineering shears, from stresses under strains of about 1% with the atoms relaxed. The moduli are Hill's means for random grains.", "run_times": ["r²SCAN relaxation of the cell, 2 runs (4 atoms): 21 to 23 s each on 4 vCPUs (Intel Xeon).", "r²SCAN relaxation in a strained cell, 2 runs (4 atoms): 58 s each on 4 vCPUs (Intel Xeon).", "r²SCAN relaxation in a strained cell (4 atoms): 29 s on 16 vCPUs (Intel Xeon).", "r²SCAN bands in the DFT code (4 atoms): 4 s on 16 vCPUs (AMD EPYC)."]}